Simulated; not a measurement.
{"formula": "MnIr2Te6", "space_group": "C2/m", "property": "band gap", "method": {"name": "HSE06, without phonons or spin–orbit coupling", "program": "dft", "known_error": "In our tests HSE06 left no gap in two magnets that are measured to have one of about 1 eV or more."}, "notes": ["The calculation keeps the crystal's symmetry, so it could miss a gap that needs orbitals or charges to order, or atoms to pair.", "The remaining notes are on the crystal's structure and ground state.", "r²SCAN can give a metal moments that are too large, or that the real one lacks, and can choose the wrong order."], "structure": {"cell": {"a": 20.125, "b": 4.025, "c": 5.591, "beta": 90.53}, "sites": [["Mn", "2a", 0, 0, 0], ["Ir", "4i", 0.3387, 0, 0.517], ["Te", "4i", 0.121, 0, 0.2091], ["Te", "4i", 0.2178, 0, 0.7271], ["Te", "4i", 0.4532, 0, 0.2894]], "relaxed_in": "r²SCAN", "starting_structure": "a calculated one from the Open Quantum Materials Database"}, "values": {"band_gap_eV": 0.0}, "ground_state": {"method": "r²SCAN", "program": "dft", "energy_above_hull_meV_per_atom": 60, "band_gap_eV": 0.0, "band_gap_with_spin_orbit_eV": 0.0, "magnetic_order": "ferromagnetic"}, "notes_on_the_results": {"notes": ["Neither spin has a gap at the Fermi level in HSE06."]}, "run_times": {"this_property": ["HSE06 single point with band energies, 2 runs (9 atoms, 64 k-points, bands at 8 k-points, spin-polarised): 63 to 73 s each on 16 vCPUs (AMD EPYC).", "PBEsol+U single point, 2 runs (9 atoms, 15 k-points, spin-polarised): 8 to 11 s each on 4 vCPUs (AMD EPYC).", "PBEsol+U search for the lowest filling of the orbitals (9 atoms, 15 k-points, spin-polarised, light settings): 11 s on 4 vCPUs (AMD EPYC).", "Together these used 38 vCPU-minutes."]}}